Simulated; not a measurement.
{"formula": "La2Ir4SnSb3", "space_group": "P-4m2", "property": "orbital make-up of the electronic states", "method": {"name": "r²SCAN, with Löwdin's projections of the states", "program": "our DFT code", "known_error": "In our tests on 61 crystals, our DFT code and VASP agreed within 0.05 eV on a centre and 1 point on a share nine times in ten, but another choice of orbitals often changes a share by 10 to 60% of itself, and typically moves a centre by 0.1 eV, or by 0.3 for an early metal's d and 0.7 for a metal's p."}, "notes": ["Our DFT code projects the states on free atoms' orbitals, made orthogonal by Löwdin's method, and our own script averages over energy, so counts and shares are approximate.", "A shell's centre is the mean energy of the middle 80% of its filled states, over all its element's atoms, and its marks are the means around their 10% and 90% points. Its count includes its share of the bonds, so a formally empty shell has one too.", "Energies are from the Fermi level, and states are counted down to −12 eV, or −17 for La 5d, Sn 5s, Sn 5p, Sb 5s and Sb 5p. A shell may have gaps between its marks, so its centre is a mean and needn't be a level. Weight in a distant band can pull a mark far out, and the centre too.", "Densities of states are of both spins, and are converged to about 5%, except beside narrow peaks and in dips. Those at the Fermi level are averaged over about 0.1 eV, so beside a steep edge they take in its tail.", "The rest of the states lies in shells that aren't named, such as most elements' outer s, or in no orbital, as between the atoms. Most metals' empty p shells aren't projected on, so their neighbours' counts and shares take in part of that weight.", "The d shell of La is wide enough to take in part of the neighbours' states, so its weight in the filled states and at the Fermi level can be too high.", "The f shell of La is empty in the free atom, so its count is mixed in from other states, and its weight in the filled states and at the Fermi level depends much on the projection.", "These states are calculated without spin–orbit coupling, which would split Ir 5d, Sb 5p and Sn 5p."], "structure": {"cell": {"a": 4.475, "c": 10.852}, "sites": [["La", "2g", 0, 0.5, 0.2478], ["Ir", "1a", 0, 0, 0], ["Ir", "1b", 0.5, 0.5, 0], ["Ir", "2g", 0, 0.5, 0.6287], ["Sn", "1c", 0.5, 0.5, 0.5], ["Sb", "1d", 0, 0, 0.5], ["Sb", "2g", 0, 0.5, 0.8656]], "relaxed_in": "r²SCAN", "starting_structure": "a calculated one from the Alexandria database"}, "values": {"filled_shells": {"La 5d": {"electrons_per_atom": 2.2, "centre_eV": -2.65, "lower_mark_eV": -7.9, "upper_mark_eV": -0.4}, "La 4f": {"electrons_per_atom": 0.2, "centre_eV": -1.91, "lower_mark_eV": -5.1, "upper_mark_eV": -0.2}, "Ir 5d": {"electrons_per_atom": 8.2, "centre_eV": -2.97, "lower_mark_eV": -5.2, "upper_mark_eV": -1.3}, "Sn 5s": {"electrons_per_atom": 1.3, "centre_eV": -8.13, "lower_mark_eV": -10.6, "upper_mark_eV": -3.3}, "Sn 5p": {"electrons_per_atom": 2.6, "centre_eV": -3.73, "lower_mark_eV": null, "upper_mark_eV": -0.7}, "Sb 5s": {"electrons_per_atom": 1.5, "centre_eV": -10.62, "lower_mark_eV": -11.6, "upper_mark_eV": -5.5}, "Sb 5p": {"electrons_per_atom": 3.3, "centre_eV": -4.43, "lower_mark_eV": -6.5, "upper_mark_eV": -1.2}}, "states_at_the_fermi_level_per_eV_per_atom": 0.62, "mean_states_per_eV_per_atom_in_ranges_from_the_fermi_level": {"−1.5 to 0 eV": 0.55, "−0.3 to 0 eV": 0.51, "0 to 0.3 eV": 0.74, "0 to 1.5 eV": 0.44}, "shares_at_the_fermi_level_percent": {"Ir 5d": 42, "La 5d": 25, "Sb 5p": 15, "Sn 5p": 5, "La 4f": 4, "Sb 5s": 2, "Sn 5s": 1, "the rest": 7}, "states_at_the_fermi_level_per_eV_per_atom_of_its_element": {"La 5d": 0.76, "La 4f": 0.12, "Ir 5d": 0.65, "Sn 5s": 0.062, "Sn 5p": 0.32, "Sb 5s": 0.037, "Sb 5p": 0.3}}, "ground_state": {"method": "r²SCAN", "program": "our DFT code", "energy_above_hull_meV_per_atom": 12, "magnetic_order": "none"}, "notes_on_the_results": {"notes": ["Part of Sn 5p lies far down, among the s bands, which pull its lower mark down to −8.0 eV, so that isn't given as a value.", "Within 1.5 eV of the Fermi level the density of states, per eV and atom and averaged over about 0.1 eV, is highest (0.80) at +0.20 eV. It stays above half of that from −0.38 to +0.47 eV. Within 1.5 eV of the Fermi level it is lowest (0.30) at +1.20 eV."]}, "run_times": {"this_property": ["Our DFT code, r²SCAN single point with density of states (10 atoms, 256 k-points, 1,350-point k-mesh for the density of states): 46 s on 16 vCPUs (AMD EPYC)."]}}